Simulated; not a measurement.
{"formula": "PbTi2O6", "space_group": "C2/m", "property": "band gap under pressure", "method": {"name": "r²SCAN, from cells of slightly less and more volume with the shape and atoms relaxed, at 0 K", "program": "dft", "known_error": "In our tests of r²SCAN on nine mostly stiff crystals without moments, the gap's dE/d ln V was on average 1.0 eV from the measured one and its dE/dP 7 meV per GPa, though a soft crystal's error per GPa can be many times that."}, "notes": ["The slopes leave out spin–orbit coupling, which can change them.", "The remaining notes are on the crystal's structure and ground state.", "The gap in r²SCAN is typically 20 to 30% too narrow, by our tests."], "structure": {"cell": {"a": 9.827, "b": 3.657, "c": 6.711, "beta": 115.84}, "sites": [["Pb", "2a", 0, 0, 0], ["Ti", "4i", 0.177, 0, 0.6155], ["O", "4i", 0.0156, 0, 0.6932], ["O", "4i", 0.2899, 0, 0.4145], ["O", "4i", 0.3484, 0, 0.8946]], "relaxed_in": "r²SCAN", "starting_structure": "a calculated one, made by putting other elements into a structure from the Materials Project or the Crystallography Open Database and relaxing it with the learned potential PET-OMat"}, "values": {"gap_slope_with_pressure_meV_per_GPa": 31.1, "gap_slope_with_log_volume_eV": -4.91, "least_direct_gap_slope_with_log_volume_eV": -5.54, "hydrostatic_bulk_modulus_GPa": 158}, "ground_state": {"method": "r²SCAN", "program": "dft", "energy_above_hull_meV_per_atom": 17, "band_gap_eV": 1.4, "band_gap_with_spin_orbit_eV": 1.42, "magnetic_order": "none"}, "notes_on_the_results": {"notes": ["With 2% less and more volume (steps of 0.02 in ln V), and the shape and atoms relaxed, the pressure changes by +3.29 and −3.03 GPa, which is a bulk modulus of 158 GPa. Each 1% of volume changes a by 0.36%, b by 0.23% and c by 0.41%, and the angles too.", "The r²SCAN gap changes by +97 meV when squeezed and by −99 meV when stretched, so dE/d ln V is −4.91 eV and dE/dP is 31.1 meV per GPa.", "The least direct gap changes by +113 meV when squeezed and by −109 meV when stretched, so its dE/d ln V is −5.54 eV and its dE/dP is 35.1 meV per GPa."]}, "run_times": {"this_property": ["r²SCAN relaxation in a fixed cell, 7 runs (9 atoms, 400 k-points): from 6 s (2 steps) to 12 s (5 steps) on 16 vCPUs (AMD EPYC), summing to 72 s.", "r²SCAN single point with band energies, 3 runs (9 atoms, 100 k-points, bands at 78 k-points): 6 to 9 s each on 4 vCPUs (AMD EPYC), summing to 24 s.", "Together these used 21 vCPU-minutes."]}}